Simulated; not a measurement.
{"formula": "YFe3Al9", "space_group": "C2/m", "property": "Bader charges", "method": {"name": "r²SCAN, with Bader's analysis of the density", "program": "our DFT code", "known_error": "In our tests on over 100 crystals, our DFT code's and VASP's mean charges of an element differed by 0.01 e in the median, and by about 0.3 e at most, in perchlorates, where our DFT code's match a calculation with all the electrons."}, "notes": ["Sites are numbered by element in the order of the structure's list, and are given only where an element's atoms differ by 0.05 e or more.", "A Bader charge is not an oxidation state: in a salt it's usually smaller, and in an alloy it also counts how the atoms share the space.", "Our own script averages the atoms' charges, and gives any maximum of the density on a bond between two like atoms of a non-metal or metalloid to those atoms.", "Electrons between the atoms, as in an electride, count as an atom's unless the density has a maximum there.", "The remaining notes are on the crystal's structure and ground state.", "r²SCAN can give a metal moments that are too large, or that the real one lacks, and can choose the wrong order."], "values": {"mean_charges_e": {"Y": 1.55, "Fe": -2.26, "Al": 0.58}, "charges_of_unlike_sites_e": {"Fe1": -2.88, "Fe2": -1.94, "Al1": 0.41, "Al2": 0.68, "Al3": 0.52}, "mean_basin_volumes_Å3": {"Y": 15.2, "Fe": 21.7, "Al": 12.8}}, "structure": {"cell": {"a": 5.028, "b": 12.497, "c": 6.682, "beta": 111.28}, "sites": [["Y", "2a", 0, 0, 0], ["Fe", "2d", 0, 0.5, 0.5], ["Fe", "4e", 0.25, 0.25, 0], ["Al", "2c", 0, 0, 0.5], ["Al", "8j", 0.0968, 0.3879, 0.2147], ["Al", "8j", 0.1771, 0.1769, 0.3386]], "relaxed_in": "r²SCAN", "starting_structure": "a calculated one from the Materials Project"}, "ground_state": {"method": "r²SCAN", "program": "our DFT code", "energy_above_hull_meV_per_atom": 0, "magnetic_order": "ferromagnetic"}, "run_times": {"this_property": ["Our DFT code, r²SCAN single point with Bader charges (13 atoms, 640 k-points, spin-polarised): 2.1 min on 16 vCPUs (AMD EPYC)."]}}